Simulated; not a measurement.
{"formula": "C20H13I", "space_group": "R-3", "property": "orbital make-up of the electronic states", "method": {"name": "r²SCAN+rVV10, with Löwdin's projections of the states", "program": "our DFT code", "known_error": "In our tests on 61 crystals, our DFT code and VASP agreed within 0.05 eV on a centre and 1 point on a share nine times in ten, but another choice of orbitals often changes a share by 10 to 60% of itself, and typically moves a centre by 0.1 eV, or by 0.3 for an early metal's d and 0.7 for a metal's p."}, "notes": ["Our DFT code projects the states on free atoms' orbitals, made orthogonal by Löwdin's method, and our own script averages over energy, so counts and shares are approximate.", "A shell's centre is the mean energy of the middle 80% of its filled states, over all its element's atoms, and its marks are the means around their 10% and 90% points. Its count includes its share of the bonds, so a formally empty shell has one too.", "Energies are from the valence-band top, and states are counted down to −12 eV, or −17 for C 2p and I 5p. A shell may have gaps between its marks, so its centre is a mean and needn't be a level. Weight in a distant band can pull a mark far out, and the centre too.", "The shares of the highest filled and the lowest empty state are means over any states that are degenerate with them. Those within 0.3 eV can differ, since a flatter band nearby can outweigh that state.", "The rest of the states lies in shells that aren't named, such as most elements' outer s, or in no orbital, as between the atoms.", "These states are calculated without spin–orbit coupling, which would split I 5p.", "The remaining notes are on the crystal's structure and ground state.", "In a crystal of molecules, the gap in r²SCAN+rVV10 was typically 35 to 45% narrower than by G₀W₀ in our tests."], "structure": {"cell": {"a": 11.664, "c": 17.554}, "sites": [["C", "6c", 0, 0, 0.1291], ["C", "6c", 0, 0, 0.2761], ["C", "18f", 0.0017, 0.1205, 0.1628], ["C", "18f", 0.0031, 0.1226, 0.2426], ["C", "18f", 0.0029, 0.2228, 0.1221], ["C", "18f", 0.0012, 0.3455, 0.9067], ["C", "18f", 0.0077, 0.3294, 0.1609], ["C", "18f", 0.0083, 0.2286, 0.2812], ["H", "6c", 0, 0, 0.067], ["H", "18f", 0.0002, 0.2193, 0.0602], ["H", "18f", 0.0088, 0.4102, 0.1299], ["H", "18f", 0.0113, 0.2313, 0.3429], ["H", "18f", 0.0162, 0.4159, 0.27], ["I", "6c", 0, 0, 0.3992]], "relaxed_in": "r²SCAN+rVV10", "starting_structure": "a measured one from the Crystallography Open Database"}, "values": {"filled_shells": {"C 2p": {"electrons_per_atom": 3.1, "centre_eV": null, "lower_mark_eV": null, "upper_mark_eV": -0.9}, "H 1s": {"electrons_per_atom": 0.7, "centre_eV": -5.61, "lower_mark_eV": -9.6, "upper_mark_eV": -2.9}, "I 5p": {"electrons_per_atom": 5.0, "centre_eV": -1.39, "lower_mark_eV": -4.5, "upper_mark_eV": -0.6}}, "shares_within_0.3_eV_of_the_valence_band_top_percent": {"C 2p": 94, "I 5p": 5, "the rest": 1}, "shares_within_0.3_eV_of_the_conduction_band_bottom_percent": {"C 2p": 43, "I 5p": 32, "H 1s": 1, "the rest": 25}, "shares_of_the_highest_filled_state_percent": {"C 2p": 91, "I 5p": 8, "the rest": 1}, "shares_of_the_lowest_empty_state_percent": {"C 2p": 43, "I 5p": 32, "H 1s": 1, "the rest": 25}}, "ground_state": {"method": "r²SCAN+rVV10", "program": "our DFT code", "energy_above_hull_meV_per_atom": 177, "magnetic_order": "none"}, "notes_on_the_results": {"notes": ["Part of C 2p lies far down, among the s bands, which pull its lower mark down to −11.7 eV, and can pull its centre too, which comes out at −5.11 eV, so neither is given as a value."]}, "run_times": {"this_property": ["Our DFT code, r²SCAN+rVV10 single point with density of states (68 atoms, 3×3×3 k-mesh, 7×7×7 k-mesh for the density of states): 51 s on 16 vCPUs (AMD EPYC)."]}}